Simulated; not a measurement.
{"formula": "CuAu2Sn4", "space_group": "C2/m", "property": "optical response and colour of a metal", "method": {"name": "r²SCAN", "program": "dft", "known_error": "In our tests on 21 metals, its reflectance near 633 nm missed the measured one by 4 percentage points in the median, but by 19 to 28 in copper, TiN and AuAl₂, and in an earlier test by 38 in VN."}, "notes": ["The spectrum is that of independent particles, without local fields or spin–orbit coupling. The free electrons' damping isn't calculated, but taken as 0.1 eV. The transitions between bands are smeared by 0.1 eV, and their lifetimes, which would smooth peaks and dips, are left out.", "A reflectance is a flat surface's at normal incidence, and the colour is that of its mirror reflection in daylight. They and ε are means over polarisations. The film is free-standing and has that mean ε, and the sunlight is AM1.5G. The sphere is far smaller than the wavelength, and a value for a range is a mean over photon energy.", "r²SCAN puts the filled d bands of Au too high, so any transitions from them begin too low, in a true metal by some tenths of an eV.", "The lowest plasmon is taken as the first energy at which ε₁ rises through zero with an ε₂ under 2, or under 5 if that zero is sharp. The strongest peak of energy loss can lie far higher. Over 8 eV ε₁ often grazes zero, so the plasmon can be many eV wide, and another zero could have counted. Its energy hasn't been tested against measurement.", "The remaining notes are on the crystal's structure and ground state.", "r²SCAN puts grey tin, the reference for Sn, about 0.1 eV per atom too far below white tin, the metal (against the real difference in Mehl et al., arXiv:2010.07168). So a metal's formation energy can be about 0.1 eV too high for each Sn atom, as our fit to measured intermetallics also finds, with a wide scatter. That changes its energy above the hull only where elemental Sn is a competing phase."], "structure": {"cell": {"a": 7.701, "b": 4.479, "c": 9.555, "beta": 105.47}, "sites": [["Cu", "2a", 0, 0, 0], ["Au", "4i", 0.0936, 0, 0.283], ["Sn", "4i", 0.203, 0, 0.6044], ["Sn", "4i", 0.3746, 0, 0.1217]], "relaxed_in": "r²SCAN", "starting_structure": "a calculated one from the Alexandria database"}, "values": {"unscreened_plasma_energy_of_free_electrons_eV": 6.61, "least_unscreened_plasma_energy_over_polarisations_eV": 6.19, "polarisation_of_plasmon_and_onset": "none, as they are those of the mean ε", "lowest_plasmon_eV": 13.07, "interband_onset_eV": null, "reflectance_percent": {"450 nm": 72, "550 nm": 77, "633 nm": 79, "650 nm": 78}, "permittivity_at_633_nm": {"ε1": -26, "ε2": 24}, "interband_ε2": {"0.5 eV": 77, "0.75 eV": 73, "1 eV": 61, "1.25 eV": 49, "1.5 eV": 39, "2 eV": 22, "3 eV": 9.5, "5 eV": 4.1}, "plasmonic_quality_−ε1/ε2_at_633_nm": 1.1, "colour_CIELAB": {"L*": 90, "a*": 0, "b*": 3, "C*": 3}, "sunlight_absorbed_by_an_opaque_piece_percent": 23, "daylight_through_a_10_nm_film_percent": 18, "width_of_hyperbolic_range_eV": 0.0, "absorption_of_a_small_sphere_in_water_um2_per_um3": {"400 to 700 nm": 11, "700 to 1350 nm": 2.4}, "mean_interband_ε2_from_800_to_2500_nm": 59}, "ground_state": {"method": "r²SCAN", "program": "dft", "energy_above_hull_meV_per_atom": 41, "magnetic_order": "none"}, "notes_on_the_results": {"notes": ["The free electrons' plasma energy is 6.61 eV (6.8 along a, 6.8 along b and 6.2 perpendicular to the ab plane). With the transitions between bands, the lowest plasmon lies at 13.07 eV, where the mean ε₁ rises through zero and ε₂, with the free electrons' part, is 0.86.", "The mean ε₂ of the transitions between bands is already over 1 at 0.3 eV, the lowest energy that is looked at, so no onset is given. A clear window, in which it stays under 1 just above the plasmon, is looked for only where the plasmon lies under 5 eV.", "The absorption of a small sphere of it in water has no strong, clear peak between 0.5 and 5 eV, but rises to 123 μm² per μm³ by 5 eV. The sphere's plasmon needs ε₁ near −3.5 and a small ε₂.", "The remaining notes are on the crystal's structure and ground state.", "The crystal's structure is within 0.1 Å of space group R-3m.", "Another structure of this formula, one from Alexandria in space group C2/m, lies 25 meV per atom below the crystal."]}, "run_times": {"this_property": ["r²SCAN single point with independent-particle optics (7 atoms, 400 k-points, 100-point k-mesh for the optics, 104 bands, k·p interpolation between the k-points): 2.7 min on 4 vCPUs (Intel Xeon)."]}}